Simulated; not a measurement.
{"formula": "Ba2P", "space_group": "Cmce", "property": "Bader charges", "method": {"name": "r²SCAN+rVV10, with Bader's analysis of the density", "program": "our DFT code", "known_error": "In our tests on over 100 crystals, our DFT code's and VASP's mean charges of an element differed by 0.01 e in the median, and by about 0.3 e at most, in perchlorates, where our DFT code's match a calculation with all the electrons."}, "notes": ["A Bader charge is not an oxidation state: in a salt it's usually smaller, and in an alloy it also counts how the atoms share the space.", "Our own script averages the atoms' charges, and gives any maximum of the density on a bond between two like atoms of a non-metal or metalloid to those atoms."], "caution": "Some of these results are doubtful; see the notes after them.", "values": {"mean_charges_e": null}, "structure": {"cell": {"a": 4.663, "b": 7.99, "c": 15.709}, "sites": [["Ba", "8f", 0, 0.165, 0.3917], ["P", "4a", 0, 0, 0]], "relaxed_in": "r²SCAN+rVV10", "starting_structure": "a calculated one from the Alexandria database"}, "ground_state": {"method": "r²SCAN+rVV10", "program": "our DFT code", "energy_above_hull_meV_per_atom": 37, "magnetic_order": "ferromagnetic", "kind_of_order_is_decided_in_this_method": false}, "notes_on_the_results": {"notes": ["A run for this analysis departs from the ground state's: a moment differs by 0.82 μB. So one of the two isn't converged, or they are in different states. For that reason its figures, which follow, don't count as the crystal's values.", "Bader charges, in e, as each element's mean: Ba +0.96 and P −1.91.", "The atoms' regions have mean volumes, in Å³, of: Ba 50.8 and P 44.8.", "The remaining notes are on the crystal's structure and ground state.", "The magnetic order is undecided, since the lowest states are too close to rank with confidence. DFT often gives a metal weak moments that the real one lacks, so this one's may not be real."]}, "run_times": {"this_property": ["Our DFT code, r²SCAN+rVV10 single point with Bader charges, 2 runs (6 atoms, 384 k-points, spin-polarised): 41 s each on 16 vCPUs (AMD EPYC)."]}}